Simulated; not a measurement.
{"film": "amorphous Ga–Zn oxide (Ga:Zn = 1:2)", "defect": "one H in an oxygen vacancy", "series": "Single H atoms in oxygen vacancies in amorphous Ga–Zn oxide (Ga:Zn = 1:2), from site to site", "method": "Plane-wave PAW DFT in our DFT code, at the one k-point (¼, ¼, ¼) and at the film's own fixed lattice. r²SCAN found the structures, with the middle of a smooth cutoff at 330 eV in the searches and then at 540 eV. HSE06, DD-PBE0 and HISS are single points at those structures, at 510 eV. DD-PBE0 has 1/ε∞ = 0.302 of exact exchange, by the film's calculated ε∞, and HISS is a double range-separated hybrid. An even number of electrons was relaxed without spin, and then tested for a lower magnetic state in r²SCAN, but in the hybrids only at saddles with a narrow gap. \"HSE06, relaxed\" is no single point, but has each structure converged again in HSE06. At each charge DFT relaxed starting structures about the site, and for a full shell that stayed there a learned potential proposed more. The lowest form at the site was taken, which needn't be the lowest in the cell. Where hops were searched, it then settled, step by step, into any lower minimum that it reaches with its electrons kept, either over less than 0.2 eV or, if that minimum is no hop away, by a way no higher than its lowest hop. Values are for the settled form unless they say otherwise. Only forms with the H on metal were searched, and a hydroxyl beside trapped electrons may lie lower. Further electrons count as the defect's if a metal within 4.2 Å of the H has a good share of them, so their trap may be a new bond beside it. Some starts at −1 moved metals or an O by 1 to 3 Å to make room for one, and how fast such a form arises is unknown. The learned potential followed up only the first round of those starts, and only where that gave a new or lower form. A formation energy has the Fermi level at the conduction edge, counts O from ½O₂ and H from ½H₂ at rest, and has Kumagai and Oba's correction for a charge's images. A level (q/q′) is the Fermi level at which those charges tie. Levels are counted from the same method's conduction edge in the perfect cell, with its atoms at rest, so a negative one is in the gap and a positive one in the band. That edge is at Γ, from a 2×2×2 mesh. Electrons that spread over more than a quarter of the atoms are the band's, and give no value. Atoms' shares and charges, lengths and harmonic wavenumbers are r²SCAN's. A free energy adds the ideal gas and three modes for each atom that comes or goes, and no other change in the film's vibrations or edges. To see whether the glass itself had relaxed, each full shell's form was undone, with any missing O put back in the best of up to 25 holes. A form one hop away wasn't, and may include such a gain. It's the end of one of the lowest few hops, and others may end lower. In, Ga and Zn count as bonded to O within 2.65, 2.35 and 2.5 Å, and to H within 2.45, 2.2 and 2.25. A bond to O is broken or made if it passes that by 0.15 Å on both sides. Coordinates are in Å from the O, the vacant site, the H or the middle of two H.", "film's_making": "The film is modelled by 7 cubic, periodic and stoichiometric cells of 156 atoms, with no surface and no hydrogen of their own. A learned potential cooled each from a melt, at 30 K/ps from 1,900 to 700 K, at no pressure. Most compositions were cooled more slowly, but those like this one then tend to crystallise. 1 more of this film's cells was dropped for beginning to crystallise. r²SCAN relaxed the cells to zero pressure, though a cube keeps a shear stress of about 1 GPa, and aged them: it put a vacancy (neutral, and +2) or a proton at each O, or a hydride beside each metal atom, relaxed, undid that and relaxed again, and kept any form that was over 0.04 eV lower with no O–O or metal–metal bond. A wider search can still find lower ones. A sputtered or ALD film isn't made so, and its structure may differ.", "known_errors": "At 34 sites r²SCAN's search was repeated with twice the effort and another seed. Of their 60 forms, 49 kept their energy within 0.05 eV. Seven came out lower, by up to 0.4 eV (about 30% of r²SCAN's gap), and four higher, by up to 0.75. Forms in five compositions were relaxed again in cells eight times as large, in r²SCAN at the lower cutoff and with no new search. Some bare vacancies then gave their electrons to the band, and fell by 0.4 to 1.5 eV (30% of r²SCAN's gap or more), so the small cell can hold forms that a film wouldn't. They were all three neutral ones whose filled level lay within 0.3 eV of the conduction edge, three of 13 from there to 0.7, and seven of nine at +1 within 0.6, but none of 13 deeper forms. With electrons kept at the defect, 39 levels moved by 0.05 eV (root mean square; 4% of that gap), and 81 formation energies by 0.06, but 20 others, in which more than five atoms move over 0.5 Å, by 0.18 (15%). At the same structures, 16 r²SCAN levels differed in VASP by 0.04 eV, and 40 formation energies by 0.07 (root mean squares; 3 and 5% of the gap). From each method's conduction edge, 29 levels lay on average 0.57 eV higher in r²SCAN than in the RPA with G₀W₀'s edge, and 0.40 higher in HSE06 (19 and 14% of G₀W₀'s gap). DD-PBE0's and HISS's differed from the RPA's by 2 and 5% of it (root mean squares), though their gaps are 17% wider. Those tests were made before starts that rearrange the film were added at −1. With about twice the starts, that form's energy then stayed within 0.05 eV at 11 of 16 sites, fell at two, by up to 0.7 eV (about half of r²SCAN's gap), and rose at three, by up to 0.5. In cells eight times as large, 20 forms with two electrons trapped beside one H were relaxed again too. Five of the nine whose filled level lay over r²SCAN's conduction edge or within 0.3 eV of it gave them to the band, but none of 11 deeper ones. With their electrons kept, their levels moved by 0.05 eV (root mean square; 3% of r²SCAN's gap). ", "lab_check": "We found no measured thermodynamic level or formation energy of this defect in an amorphous film, so those and their trends with composition are unchecked. In crystalline ZnO, r²SCAN makes H on an O site a shallow donor, as is observed. Five of hydrogen's harmonic wavenumbers in crystalline ZnO and In₂O₃ were 5.3% from measured ones in r²SCAN (root mean square, with the stretches' anharmonicity taken out), which just misses our bar of 5%. This defect's two were 8% low and 5% high. HSE06's gap of amorphous InGaZnO₄ is 21% under measured ones, and DD-PBE0's and HISS's are 8 to 9% over.", "cell": {"atoms": "Ga24 Zn48 O84", "side_Å": 12.67, "film's_density_g/cm³": 5.14}, "site": "cell 5, site 113 (GaZn2), an O that was chosen at random, apart from its cell's others", "that_O_in_the_perfect_film": {"its_metals_(and_how_many_O_each_has)": "Ga at 1.77 Å (4 O), Zn at 1.90 Å (4 O), Zn at 1.96 Å (4 O)", "Bader_charge_e": -1.3, "electron's_potential_energy_over_the_mean_at_O_eV": 0.59, "atoms_within_3.5_Å_xyz": "O 0.00 0.00 0.00; Ga -0.45 -0.85 -1.48; Zn -0.76 1.15 1.31; Zn 1.72 0.93 0.04; O 0.77 2.39 0.85; O -1.86 -2.01 -0.92; O 0.63 -2.48 1.42; O -1.42 0.29 -2.58; O 2.45 -0.17 1.66; O -0.16 -0.01 3.04; Ga 1.21 -1.20 2.55; O -3.06 0.73 -0.13; O 0.70 -1.91 -2.44; O 3.00 -0.02 -1.09; Zn -1.07 -2.98 0.70; O 0.95 2.61 -2.02"}, "cell's_gap_eV": {"r²SCAN": 1.56, "HSE06": 2.77, "DD-PBE0": 3.98, "HISS": 3.66, "HSE06, relaxed": 2.79}, "calculated_static_permittivity_in_the_correction": 10.6, "charges": [{"charge": "+1", "starting_structures": "28", "hydrogen_is": "H on metal", "hydrogen": [{"nearest_O_Å": 2.539, "its_metals": "Ga at 1.58 Å (3 O), Zn at 1.90 Å (3 O)", "Bader_charge_e": -0.44}], "from_the_chosen_site_Å": 0.27, "film's_change": {"furthest_move": "O by 0.32 Å"}, "atoms_within_3.5_Å_xyz": "H 0.00 0.00 0.00; Ga -0.48 -0.87 -1.22; Zn 1.59 1.03 0.17; Zn -1.05 1.22 1.69; O 0.45 2.27 1.04; O 0.44 -2.28 1.39; O -1.46 0.28 -2.31; O -1.93 -1.95 -0.65; O 2.24 -0.09 1.81; O 2.82 0.01 -0.91; O 0.62 -1.94 -2.20; O -2.95 0.78 0.22; Ga 1.04 -1.18 2.70; O 0.84 2.54 -1.74; O -0.37 0.01 3.18; Zn -1.29 -3.07 0.94; Zn -0.89 2.13 -2.62", "H's_wavenumbers_cm⁻¹": [1866, 753, 644], "formation_energy_eV": {"r²SCAN": 3.18, "HSE06": 3.31, "DD-PBE0": 3.87, "HISS": 3.91, "HSE06, relaxed": 3.32}, "of_which_the_images'_correction_in_r²SCAN_eV": 0.16, "to_add_for_a_free_energy_eV": {"for its H, against 0.05 bar of H₂": {"100 °C": 0.32, "250 °C": 0.44}, "note": "Those two gases can't be in equilibrium together. In H₂, water sets a far lower potential for O, which wasn't calculated."}}, {"charge": "0", "starting_structures": "10, of which 7 gave electrons to the conduction band", "hydrogen_is": "H on metal", "hydrogen": [{"nearest_O_Å": 2.641, "its_metals": "Ga at 1.69 Å (3 O), Zn at 1.82 Å (3 O), Zn at 2.06 Å (2 O)", "Bader_charge_e": -0.45}], "trapped_electrons": {"of_the_highest_filled_level": "Zn with 2 O has 17% (and gains 0.32 e), Ga with 3 O has 14% (and gains 0.31 e), Zn with 3 O has 12% (and gains 0.22 e)", "closest_of_those_metals": "Zn–Zn at 2.90 Å, against 2.80 in the perfect film"}, "from_the_chosen_site_Å": 0.24, "film's_change": {"furthest_move": "O by 2.43 Å", "move_over_0.5_Å": "5 O and 2 Zn", "bonds_broken": "1 Ga–O and 4 Zn–O", "bonds_made": "5 Zn–O"}, "trapped_electrons'_Kohn–Sham_level_eV": {"r²SCAN": -1.07, "HSE06": -1.76, "DD-PBE0": -2.84, "HISS": -2.33, "HSE06, relaxed": -1.71}, "formation_energy_eV": {"r²SCAN": 5.27, "HSE06": 5.29, "DD-PBE0": 5.42, "HISS": 5.83, "HSE06, relaxed": 5.28}}, {"charge": "−1", "starting_structures": "105, of which 45 gave electrons to the conduction band, 8 trapped their charge elsewhere in the film and 2 went to another place or bonding", "hydrogen_is": "H on metal", "hydrogen": [{"nearest_O_Å": 2.726, "its_metals": "Ga at 1.60 Å (3 O), Zn at 1.87 Å (2 O), Zn at 2.23 Å (2 O)", "Bader_charge_e": -0.43}], "trapped_electrons": {"of_the_highest_filled_level": "Zn with 2 O has 12% (and gains 0.42 e), Zn with 2 O has 11% (and gains 0.45 e), Ga with 3 O has 10% (and gains 0.48 e)", "closest_of_those_metals": "Zn–Ga at 2.52 Å, against 3.20 in the perfect film"}, "from_the_chosen_site_Å": 0.19, "film's_change": {"furthest_move": "O by 2.38 Å", "move_over_0.5_Å": "5 O and 1 Zn", "bonds_broken": "1 Ga–O and 4 Zn–O", "bonds_made": "4 Zn–O"}, "atoms_within_3.5_Å_xyz": "H 0.00 0.00 0.00; Ga -0.42 -0.91 -1.25; Zn 1.52 1.03 0.36; Zn -0.60 1.26 1.75; O -1.37 0.26 -2.34; O 0.53 -2.40 1.32; O -1.85 -2.01 -0.71; O 2.78 0.03 -0.86; O 2.30 -0.21 1.82; O 0.70 -1.95 -2.24; O -3.08 0.68 0.06; Ga 1.12 -1.35 2.68; O -0.23 -0.13 3.21; O 0.94 2.56 -1.74; Zn -0.85 2.15 -2.55", "H's_wavenumbers_cm⁻¹": [1695, 769, 629], "trapped_electrons'_Kohn–Sham_level_eV": {"r²SCAN": -1.18, "HSE06": -1.98, "DD-PBE0": -3.06, "HISS": -2.58, "HSE06, relaxed": -1.95}, "formation_energy_eV": {"r²SCAN": 4.41, "HSE06": 4.08, "DD-PBE0": 3.68, "HISS": 4.16, "HSE06, relaxed": 4.07}, "of_which_the_images'_correction_in_r²SCAN_eV": 0.05, "to_add_for_a_free_energy_eV": {"note": "Those two gases can't be in equilibrium together. In H₂, water sets a far lower potential for O, which wasn't calculated."}}], "level_(+1/−1)_from_the_conduction_edge_eV": {"r²SCAN": 0.61, "HSE06": 0.39, "DD-PBE0": -0.09, "HISS": 0.12, "HSE06, relaxed": 0.38}, "stable_charge_at_the_conduction_edge,_before_any_hop": {"r²SCAN": "+1", "HSE06": "+1", "DD-PBE0": "−1", "HISS": "+1", "HSE06, relaxed": "+1"}, "those_methods_agree_on_it": false, "formation_energy_of_this_site's_vacancy_with_no_H,_before_any_settling_elsewhere,_by_charge_eV": {"+2": {"r²SCAN": 4.37, "HSE06": 4.84, "DD-PBE0": 5.99, "HISS": 6.08, "HSE06, relaxed": 4.85}, "0": {"r²SCAN": 3.44, "HSE06": 3.26, "DD-PBE0": 3.37, "HISS": 3.7, "HSE06, relaxed": 3.26}}, "energy_of_filling_it_from_H₂,_for_each_H,_with_electrons_at_the_conduction_edge_eV": {"from charge 0 to +1": {"r²SCAN": -0.25, "HSE06": 0.05, "DD-PBE0": 0.5, "HISS": 0.21, "HSE06, relaxed": 0.06}, "from charge +2 to +1": {"r²SCAN": -1.19, "HSE06": -1.53, "DD-PBE0": -2.13, "HISS": -2.16, "HSE06, relaxed": -1.53}}, "notes": ["At charge −1, a start whose charge was trapped further off, and so doesn't count as this defect's, lay 0.4 eV lower in the search.", "At charge −1, the film doesn't go back once the defect is undone, but in r²SCAN stays 1.12 eV over where it began."], "note_on_the_runs": "A run of rough relaxations has up to four, with the time of all and the steps of the longest.", "run_times": ["rough r²SCAN relaxations of a search, in our DFT code, 74 runs (156 atoms): 55 to 3,435 s each on 4 vCPUs (AMD EPYC, AMD EPYC 9755, Intel Xeon).", "relaxations with a learned potential, and not DFT, 2 runs (156 atoms): 5 s each on one shared H100.", "r²SCAN relaxation and single point, in our DFT code, 6 runs (156 atoms): 117 to 552 s each on 8 vCPUs (AMD EPYC, AMD EPYC 9755, Intel Xeon).", "single points in HSE06, DD-PBE0, HISS, with the search for lower states, in our DFT code, 5 runs (156 atoms): 38 to 114 s each on one H100.", "HSE06 relaxation and single point, in our DFT code, 5 runs (156 atoms): 19 to 56 s each on one H100.", "r²SCAN force constants by finite differences, in our DFT code, 3 runs (156 atoms): 148 to 259 s each on 8 vCPUs (AMD EPYC, AMD EPYC 9755).", "the molecule O₂ in each method, in our DFT code (2 atoms): 43 s on one H200.", "the molecule H₂ in each method, in our DFT code (2 atoms): 42 s on one H200.", "single points in r²SCAN, HSE06, DD-PBE0, HISS, with the search for lower states, in our DFT code (156 atoms): 116 s on one H100.", "single points in HSE06, with the search for lower states, in our DFT code (156 atoms): 42 s on one H100."]}